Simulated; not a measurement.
{"formula": "Hf2ZrIrAg2Al3", "space_group": "Amm2", "property": "Bader charges", "method": {"name": "r²SCAN, with Bader's analysis of the density", "program": "our DFT code", "known_error": "In our tests on over 100 crystals, our DFT code's and VASP's mean charges of an element differed by 0.01 e in the median, and by about 0.3 e at most, in perchlorates, where our DFT code's match a calculation with all the electrons."}, "notes": ["A Bader charge is not an oxidation state: in a salt it's usually smaller, and in an alloy it also counts how the atoms share the space.", "Our own script averages the atoms' charges, and gives any maximum of the density on a bond between two like atoms of a non-metal or metalloid to those atoms.", "Electrons between the atoms, as in an electride, count as an atom's unless the density has a maximum there.", "The values leave out spin–orbit coupling."], "values": {"mean_charges_e": {"Hf": 1.59, "Zr": 1.57, "Ir": -4.21, "Ag": -2.41, "Al": 1.42}, "mean_basin_volumes_Å3": {"Hf": 15.2, "Zr": 15.1, "Ir": 34.2, "Ag": 27.4, "Al": 9.2}}, "structure": {"cell": {"a": 4.186, "b": 11.633, "c": 6.656}, "sites": [["Hf", "4d", 0, 0.2027, 0], ["Zr", "2a", 0, 0, 0.3892], ["Ir", "2a", 0, 0, 0.8026], ["Ag", "4e", 0.5, 0.1689, 0.2968], ["Al", "2b", 0.5, 0, 0.0371], ["Al", "4e", 0.5, 0.1182, 0.678]], "relaxed_in": "r²SCAN", "starting_structure": "a calculated one from the Open Quantum Materials Database"}, "ground_state": {"method": "r²SCAN", "program": "our DFT code", "energy_above_hull_meV_per_atom": 71, "magnetic_order": "none"}, "run_times": {"this_property": ["Our DFT code, r²SCAN single point with Bader charges (9 atoms, 540 k-points): 59 s on 4 vCPUs (AMD EPYC)."]}}